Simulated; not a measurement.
{"formula": "Ba3ScZr2O9", "space_group": "P-3m1", "property": "Bader charges", "method": {"name": "r²SCAN, with Bader's analysis of the density", "program": "our DFT code", "known_error": "In our tests on over 100 crystals, our DFT code's and VASP's mean charges of an element differed by 0.01 e in the median, and by about 0.3 e at most, in perchlorates, where our DFT code's match a calculation with all the electrons."}, "notes": ["A Bader charge is not an oxidation state: in a salt it's usually smaller, and in an alloy it also counts how the atoms share the space.", "Our own script averages the atoms' charges, and gives any maximum of the density on a bond between two like atoms of a non-metal or metalloid to those atoms.", "Electrons between the atoms, as in an electride, count as an atom's unless the density has a maximum there.", "The remaining notes are on the crystal's structure and ground state.", "r²SCAN can give a metal moments that are too large, or that the real one lacks, and can choose the wrong order."], "caution": "The crystal's structure or ground state is in some doubt; see the notes after the results.", "values": {"mean_charges_e": {"Ba": 1.58, "Sc": 2.1, "Zr": 2.63, "O": -1.35}, "mean_basin_volumes_Å3": {"Ba": 22.7, "Sc": 8.2, "Zr": 9.8, "O": 14.1}}, "structure": {"cell": {"a": 5.938, "c": 7.279}, "sites": [["Ba", "1a", 0, 0, 0], ["Ba", "2d", "1/3", "2/3", 0.337], ["Sc", "1b", 0, 0, 0.5], ["Zr", "2d", "1/3", "2/3", 0.8305], ["O", "3e", 0.5, 0, 0], ["O", "6i", 0.1672, 0.8328, 0.6674]], "relaxed_in": "r²SCAN", "starting_structure": "a calculated one from the Alexandria database"}, "ground_state": {"method": "r²SCAN", "program": "our DFT code", "energy_above_hull_meV_per_atom": 33, "magnetic_order": "ferromagnetic", "kind_of_order_is_decided_in_this_method": false}, "notes_on_the_results": {"notes": ["The remaining notes are on the crystal's structure and ground state.", "The magnetic order is undecided, since the lowest states are too close to rank with confidence.", "The ground state's Fermi level lies about 0.2 eV below a gap of about 3.9 eV, with 1 hole between them for every 15 atoms. The crystal's carriers and moments are those of holes in its anions' p bands. A functional without exact exchange spreads such holes too far, and so can a hybrid on the same symmetric structure. A real crystal would probably trap them, on single anions or in bonds between two, and not be a magnetic metal."]}, "run_times": {"this_property": ["Our DFT code, r²SCAN single point with Bader charges (15 atoms, 525 k-points, spin-polarised): 24 s on 16 vCPUs (AMD EPYC)."]}}